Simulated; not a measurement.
{"formula": "FePS3", "space_group": "P-1", "property": "relaxed structure and ground state", "method": {"name": "revPBE+D3", "program": "dft", "in_general": "The crystal is relaxed with density functional theory in a plane-wave PAW code, using revPBE+D3, with spin. That is revPBE, a GGA functional, with the D3(BJ) correction for dispersion forces. DFT starts from a learned potential's guess (PET-MAD or PET-OMat) where that lies near the starting structure, and from the starting structure too where the guess goes far. A few collinear magnetic orders are tried wherever a moment survives, and the relaxation keeps the starting symmetry unless such an order lowers it. All this is at 0 K, for perfectly ordered crystals, without zero-point energy, spin–orbit coupling or a Hubbard U."}, "caution": "Some of these results are doubtful; see the notes after them.", "values": {"volume_Å3_per_atom": 18.36, "density_g_per_cm3": 3.31, "formation_energy_eV_per_atom": -0.385, "band_gap_eV": 0.27, "least_direct_gap_eV": 0.3, "magnetic_order": "antiferromagnetic", "net_spin_moment_μB_per_formula_unit": 0.0, "largest_atomic_spin_moment_μB": 3.28}, "structure": {"cell": {"a": 5.845, "b": 5.886, "c": 6.425, "alpha": 72.16, "beta": 81.76, "gamma": 60.78}, "sites": [["Fe", "2i", 0.1517, 0.1468, 0.4971], ["P", "2i", 0.4934, 0.4469, 0.6796], ["S", "2i", 0.1557, 0.4217, 0.757], ["S", "2i", 0.171, 0.9144, 0.2328], ["S", "2i", 0.4955, 0.7583, 0.7546]], "relaxed_in": "revPBE+D3", "starting_structure": "a measured one from the Crystallography Open Database", "before_relaxation": {"space_group": "C2/m", "cell": {"a": 5.934, "b": 10.28, "c": 6.772, "beta": 107.2}, "sites": [["Fe", "4g", 0, 0.1672, 0], ["P", "4i", 0.4429, 0, 0.8292], ["S", "4i", 0.2508, 0, 0.2474], ["S", "8j", 0.2481, 0.3341, 0.2479]]}}, "measured": ["Measured at an unlisted temperature, in space group C2/m: a = 5.934 Å, b = 10.280 Å, c = 6.772 Å and β = 107.20° (Klingen et al., Zeitschrift für anorganische und allgemeine Chemie 401, 97, 1973; COD 1527654). The relaxed volume is 6.9% smaller. The relaxed crystal is less symmetric than the measured one: its cell's shape differs by strains of up to 3.3%, and its atoms are displaced by up to 0.18 Å."], "notes_on_the_results": {"notes": ["Relaxed FePS₃: space group P-1, 10 atoms in the primitive cell, 18.36 Å³ per atom, 3.31 g/cm³", "The crystal began in space group C2/m with 10 atoms in the primitive cell, and lost some of that symmetry.", "Neighbours: Fe has 6 S at 2.45 to 2.67 Å [FeS₆ octahedron, angles 81 to 104°]. P has 3 S (1 at 2.03, 1 at 2.04 and 1 at 2.05 Å) and 1 P at 2.20 Å. S1 has 1 P at 2.03 Å and 2 Fe at 2.49 and 2.67 Å. S2 has 1 P at 2.05 Å and 2 Fe at 2.45 and 2.46 Å. S3 has 1 P at 2.04 Å and 2 Fe at 2.48 and 2.61 Å. The shortest Fe–Fe distance is 3.01 Å.", "The strongest bonds, judged by their lengths, form layers, and the shortest contact between those is S–S at 3.44 Å.", "DFT ends in this structure both from the starting structure and from a learned potential's guess.", "Formation energy: −0.385 eV per atom, from ferromagnetic bcc Fe (space group Im-3m), black P (space group Cmce; measured enthalpies usually start from red P or else from white P, which lies higher) and orthorhombic S₈ (space group Fddd).", "D3's coefficients for Fe aren't steady in this crystal. As its lengths go from 85% to 102%, their change moves D3's energy by 127 meV per atom, by the program s-dftd3. In our tests of HSE06+D3, crystals in which it moved by over 8 meV per atom typically came out 2% larger in volume than in r²SCAN+rVV10, and others 3% smaller. So this cell and its energy may be false.", "Magnetism: antiferromagnetic, with no net moment. Spins are parallel out to 3.56 Å, and opposed in all of the Fe–Fe pairs at 3.65 Å. The spins form (011) layers 1.3 to 3.2 Å apart, two up and two down. The moments within atomic spheres, whose radii are about 0.4 of each atom's shortest bond and so grow with it, are Fe ±3.28, S3 ±0.06, S2 ±0.07 μB.", "This is the lowest state found from 13 collinear starts. On the structure relaxed from parallel spins, rougher runs with fewer k-points give the states these energies in meV per Fe, by the share of Fe–Fe pairs that are opposed: none at 3.33 Å, all at 3.52 Å, all at 6.40 Å and all at 6.42 Å, −40; none at 3.33 Å, all at 3.52 Å, none at 6.40 Å and none at 6.42 Å, −37; this order (half at 3.33 Å, none at 3.52 Å, half at 6.40 Å and all at 6.42 Å), −20; half at 3.33 Å, none at 3.52 Å, half at 6.40 Å and none at 6.42 Å, −19.9; parallel, 0; all at 3.33 Å, none at 3.52 Å, none at 6.40 Å and all at 6.42 Å, +87. With each relaxed and with the full k-points, this state lies 55 meV per Fe below parallel spins. The order that is lowest in the list ends 10.9 meV per Fe above this one. The list leaves out further states, from −14.2 up.", "This order ends lower than in the list, after a relaxation that strains the crystal by up to 1.2% and shifts atoms by up to 0.17 Å.", "Band gap (revPBE+D3): 0.27 eV, indirect. The least direct gap is 0.30 eV. That is in the zone of the magnetic cell, which is twice as large as the crystal's primitive cell and folds its bands."], "on_the_method": {"caveats": ["D3's coefficients for Fe aren't steady in this crystal. As its lengths go from 85% to 102%, their change moves D3's energy by 127 meV per atom, by the program s-dftd3. In our tests of HSE06+D3, crystals in which it moved by over 8 meV per atom typically came out 2% larger in volume than in r²SCAN+rVV10, and others 3% smaller. So this cell and its energy may be false.", "D3's coefficients change steeply with this crystal's size, which may have given it a false cell, energy, modulus or magnetic order."]}}, "run_times": {"this_calculation": ["revPBE+D3 single point, 7 runs (10 atoms): from 6 s (48 k-points, spin-polarised) to 38 s (180 k-points, spin-polarised, light settings) on 4 vCPUs (AMD EPYC), summing to 2.6 min.", "revPBE+D3 single point, 11 runs (20 atoms, spin-polarised, light settings): from 5 s (96 k-points) to 24 s (90 k-points) on 16 vCPUs, summing to 2.3 min.", "revPBE+D3 relaxation, unconverged, 3 runs (spin-polarised, 30 steps): from 1.9 min (10 atoms, 180 k-points) to 14 min (20 atoms, 120 k-points) on 16 vCPUs, summing to 23 min.", "revPBE+D3 relaxation, 11 runs: from 27 s (10 atoms, 567 k-points, spin-polarised, 2 steps) to 10 min (20 atoms, 120 k-points, spin-polarised, 28 steps) on 16 vCPUs, summing to 30 min.", "revPBE+D3 relaxation (10 atoms, 5×5×5 k-mesh, 4 steps): 15 s on 4 vCPUs (AMD EPYC).", "revPBE+D3 single point with band energies, 3 runs (20 atoms, 120 k-points, spin-polarised): from 54 s (bands at 39 k-points) to 88 s (bands at 231 k-points) on 16 vCPUs, summing to 3.3 min.", "s-dftd3, D3 dispersion energies at several volumes (20 atoms): 1 s on 4 vCPUs (Intel Xeon).", "Together these used 16 vCPU-hours."]}}